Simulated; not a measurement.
{"formula": "Zr2Rh4Zn3", "space_group": "C2/m", "property": "electric field gradients and quadrupole couplings", "method": {"name": "r²SCAN", "program": "dft", "known_error": "In our tests on 74 crystals, 83 quadrupole couplings of various elements lay typically 10% from the measured ones, and within 25% four times in five, though small ones can be far off."}, "notes": ["The gradients are for atoms at rest. Vzz is the tensor's principal value of largest size. A coupling is the size of eQVzz/h, for the isotope's tabulated quadrupole moment Q (Stone, IAEA, INDC(NDS)-0833, 2021). A site's number counts its element's sites in the structure's order."], "caution": "Some of these results are doubtful; see the notes after them.", "values": {"sites": {"Zr": {"Vzz_1e21_V_per_m2": 3.57, "asymmetry": 0.27, "isotope": "91Zr", "quadrupole_coupling_size_MHz": 15.2, "highest_NQR_line_MHz": 4.49}, "Rh1": {"Vzz_1e21_V_per_m2": -3.21, "asymmetry": 0.38}, "Rh2": {"Vzz_1e21_V_per_m2": -2.75, "asymmetry": 0.14}, "Zn1": {"Vzz_1e21_V_per_m2": -0.79, "asymmetry": 0.48, "Vzz_axis": "towards a neighbouring Rh", "isotope": "67Zn", "quadrupole_coupling_size_MHz": 2.32, "highest_NQR_line_MHz": 0.668}, "Zn2": {"Vzz_1e21_V_per_m2": -1.27, "asymmetry": 0.95, "Vzz_axis": "towards a neighbouring Zn", "isotope": "67Zn", "quadrupole_coupling_size_MHz": 3.76, "highest_NQR_line_MHz": 1.0}}}, "structure": {"cell": {"a": 7.651, "b": 4.347, "c": 8.296, "beta": 91.99}, "sites": [["Zr", "4i", 0.3263, 0, 0.7799], ["Rh", "4i", 0.0112, 0, 0.3331], ["Rh", "4i", 0.3377, 0, 0.1065], ["Zn", "2a", 0, 0, 0], ["Zn", "4i", 0.3427, 0, 0.4329]], "relaxed_in": "r²SCAN", "starting_structure": "a calculated one from the Alexandria database"}, "ground_state": {"method": "r²SCAN", "program": "dft", "energy_above_hull_meV_per_atom": 77, "magnetic_order": "none"}, "notes_on_the_results": {"notes": ["At Zr, Rh1 and Rh2, a coarser mesh of k-points may change the gradient by up to a quarter, or by 0.04 × 10²¹ V/m² where it is small.", "Where the asymmetry is near 1, Vzz's sign and axis say little."]}, "run_times": {"this_property": ["r²SCAN single point with electric field gradients, 2 runs (9 atoms): 16 s (1,350 k-points) and 40 s (3,072 k-points) on 16 vCPUs (AMD EPYC)."]}}